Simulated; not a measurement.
{"formula": "YMg2Zn2", "space_group": "I4/mmm", "property": "relaxed structure and formation energy", "method": {"name": "r²SCAN", "program": "dft", "known_error": "On alloys and other crystals with few anions or none in our tests, it missed measured formation enthalpies by 0.05 eV per atom and volumes by 1.5% on average. Its competing phases and elements may have used any of our builds. Put on one zero, their energies agreed within 0.13 meV per atom in nine of ten, but about one magnetic run in fifty ended in another state."}, "notes": ["A learned potential took the relaxation's first steps, and DFT finished it. No distortion of lower symmetry was looked for, except any that an order of spins or orbitals brings, so the crystal may be unstable against one.", "The hull is built from a list of measured and predicted phases of these elements, in the same method. Most of those were relaxed by a learned potential and then loosely by DFT, which in a few left the potential's cell as it was.", "In our tests the cohesive energies of 22 transition metals missed by 0.4 eV per atom on average, and a compound carries its elements' errors in proportion.", "The states at the Fermi level are averaged over about 0.1 eV.", "The formation energy is relative to hcp Y (ferromagnetic in r²SCAN, unlike the real metal; the moments lower that metal by about 40 meV per Y atom), hcp Mg and hcp Zn.", "Our list of phases has no other structure of this formula, so none was compared."], "caution": "Some of these results are doubtful; see the notes after them.", "structure": {"cell": {"a": 4.172, "c": 12.03}, "sites": [["Y", "2a", 0, 0, 0], ["Mg", "4d", 0, 0.5, 0.25], ["Zn", "4e", 0, 0, 0.3998]], "relaxed_in": "r²SCAN", "before_relaxation": {"source": "a calculated one from the Alexandria database", "space_group": "I4/mmm", "cell": {"a": 4.198, "c": 12.113}, "sites": [["Y", "2a", 0, 0, 0], ["Mg", "4d", 0, 0.5, 0.25], ["Zn", "4e", 0, 0, 0.3991]]}}, "values": {"formation_energy_eV_per_atom": -0.239, "energy_above_hull_meV_per_atom": 50, "cohesive_energy_eV_per_atom": 2.34, "band_gap_eV": 0.0, "states_at_fermi_level_per_eV_per_atom": 0.54, "unenhanced_sommerfeld_coefficient_mJ_per_K2_per_mol_of_atoms": 1.28, "density_g_per_cm3": 4.26, "volume_Å3_per_atom": 20.94, "magnetic_order": "none", "dimensions_of_bonding": 3, "is_polar": false, "nearest_neighbours_Å": {"Zn–Zn": 2.41, "Mg–Zn": 2.76, "Y–Zn": 3.19}, "neighbours": {"Y": "8 Zn at 3.19 Å and 8 Mg at 3.66 Å", "Mg": "4 Zn at 2.76 Å, 4 Mg at 2.95 Å and 4 Y at 3.66 Å", "Zn": "1 Zn at 2.41 Å, 4 Mg at 2.76 Å and 4 Y at 3.19 Å"}, "lowest_mixture_of_other_formulas": [{"formula": "YMgZn2", "space_group": "Fm-3m", "share_of_atoms": 0.8, "formation_energy_eV_per_atom": -0.361, "structure_is_from": "the Materials Project"}, {"formula": "Mg", "share_of_atoms": 0.2}], "energy_above_that_mixture_meV_per_atom": 50}, "notes_on_the_results": {"notes": ["In a separate calculation of its elastic constants at 0 K, a strain lowered the structure's energy, so it came out mechanically unstable. These values are for it undistorted.", "No lower state came from starting with parallel or opposed spins."]}, "run_times": {"relaxation_and_ground_state": ["The learned potential PET-MAD, first guess at the structure, which DFT may not use (5 atoms): 14 s on 4 vCPUs (Intel Xeon).", "r²SCAN single point, 8 runs: from 8 s (5 atoms, 288 k-points, spin-polarised, light settings) to 18 s (10 atoms, 144 k-points, spin-polarised, light settings) on 4 vCPUs (Intel Xeon), summing to 98 s.", "r²SCAN single point (10 atoms, 144 k-points, spin-polarised, light settings): 6 s on 16 vCPUs (Intel Xeon).", "r²SCAN relaxation, 2 runs (5 atoms, 5 steps): 17 s (400 k-points) and 31 s (864 k-points) on 4 vCPUs (Intel Xeon).", "r²SCAN single point with band energies (5 atoms, 400 k-points, bands at 184 k-points): 13 s on 4 vCPUs (Intel Xeon).", "Together these used 13 vCPU-minutes."]}}